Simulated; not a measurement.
{"kind": "a ferroelectric domain wall's energy and its barrier to moving", "material": "Hf₀.₅Zr₀.₅O₂ (ordered, in planes that alternate along c)", "phase": "the polar orthorhombic phase (Pca2₁), with its long axis a, its polar and spacer layers of oxygen stacked along b, and its polar axis c. Its non-polar parent is taken as the cubic fluorite", "condition": "on its own relaxed lattice", "wall": "180° wall on (110), with the tetragonal pattern reversed and the polar layers shifted by half a cell", "domains": "B is A under the operation (−a,−b,−c) about a cation's site of the cubic fluorite. The tetragonal pattern is the oxygen columns' alternating shift along a.", "route": "As the wall moves, each oxygen stays within its own tetrahedron of cations.", "method": "Plane-wave PAW DFT at 0 K, with no applied field and no zero-point energy, in our DFT code, whose builds are named with the runs below. The main method is r²SCAN+rVV10, on whose forces the structures were relaxed. The periodic cell has 180 sites and two walls, and is 55 Å long. Its first two vectors are the single domain's, and its third was free. The two domains were joined at a plane and relaxed. After a first, narrower search, the learned potential PET-MAD relaxed 180 shaken or shifted copies of one wall, in 2 rounds that each began from the lowest form so far. DFT relaxed 5 forms, that of the first search included, each with the second wall made an image of the first, and the wall's energy is half of the cell's excess. A form was barred if it changed the middle of a domain, moved the wall, left over 11.5 Å with no polar row or reversed the polarisation more than once. For those starts, a rough term for long-range electric fields was added to the potential. r²SCAN and PBEsol each relaxed the main method's form again, on its own relaxed crystal's lattice. The values in LDA and HSE06 are single points on the main method's structures, stretched to each one's own lattice, which tend to agree better than separate relaxations would. Our DFT code's energies are on a 4×3×1 k-mesh through Γ, where the relaxations had it shifted, at a cutoff of 540 eV (510 in HSE06). Its search for lower electronic states was on for each of those points, which were closed shells, without spin. A real wall moves far more easily, by small nuclei and with the help of heat.", "numerical_checks": "In a few early wurtzites and PbTiO₃, VASP's wall energies and barriers on the same structures lay within 3% of these. In 19 walls a search three times as wide changed no energy by over 0.1%, and lowered no barrier by over 3.4 mJ/m² (7%). In short cells of 17 wurtzites and PbTiO₃ the RPA's wall energies lay 3 to 14% over r²SCAN's, and its barriers within 9%. In AgI, CuI and CuBr its energies were 25 to 290% higher, and its barriers up to 41%. In nine fluorites its energies lay within 3%, but for the Pbca wall's, which were about 10 mJ/m² (35 to 71%) lower, and its barriers were up to 54% higher. In longer cells GaN's values moved by under 1%, and the energy and barrier of PbTiO₃'s 90° wall by 1.5 and 11%.", "series": ["Domain walls in Hf₀.₅Zr₀.₅O₂ (ordered, in planes that alternate along c), on its own relaxed lattice, changing the wall", "The 180° wall on (110), with the tetragonal pattern reversed and the polar layers shifted by half a cell, moving so that each oxygen stays within its own tetrahedron of cations, in crystals of the fluorite family on their own lattices, changing the crystal"], "lab_check": "No measured wall energy, barrier or binding energy was found for HfO₂ or ZrO₂, so these values are unchecked. Of the first twelve 180° walls calculated in Hf₀.₅Zr₀.₅O₂, the main method's lowest is the one that is locally Pbca, which is the one that has been imaged (PMC8814215). That is a weak test, since earlier calculations agree. A preprint's line scans find more La at two of HfO₂'s walls than in the domains (arXiv:2603.15041), and our mark, set beforehand, was that La paired with a vacancy binds by over 0.05 eV at more than half of the walls. It does so at four of the six that were calculated, one of them by only 0.07 eV, and the other two give no binding, since the vacancy hops. That too is weak, as it tests only a sign, and our rule for telling a hop was settled after those runs.", "doubts": ["Some of these results are doubtful; see the notes after them."], "wall_energy_mJ_per_m2": {"r²SCAN+rVV10": 553.2, "r²SCAN": 543.9, "PBEsol": 521.9, "LDA": 546.9, "HSE06": 548.9}, "agreement": "The methods agree on the sign of the wall's energy, and span 6% of the largest value.", "frame": "The wall lies in the xy plane, with the domain A above it and B below, and a step moves it upwards, so that B grows. From the non-polar parent, A's cations are shifted against its anions towards +x, and B's towards −x, and at a 90° wall both towards +z as well. A row is a line of atoms along x.", "in_r²SCAN+rVV10": {"single_domain": {"lattice_Å": {"a": 5.251, "b": 5.039, "c": 5.063}, "change_of_polarisation_as_the_wall_passes_by_Berry_phases_µC_per_cm2": 107.8}, "expansion_across_the_wall_pm": -2, "offset_of_A's_cation_lattice_from_B's_along_x_and_y_pm": [4, -5], "rows_across_the_wall": {"columns": "element, height above the wall (Å), shift along x (Å) from the middle of its four cations in the cubic parent", "rows": ["O -7.9 0.002", "O -7.9 0.581", "O -6.1 0.594", "O -6.1 0.002", "O -4.3 -0.011", "O -4.3 0.637", "O -2.5 0.841", "O -2.5 0.012", "O -0.7 -0.017", "O -0.7 -0.839", "O 1.2 -0.606", "O 1.2 0.000", "O 3.0 -0.007", "O 3.0 -0.499", "O 4.8 -0.449", "O 4.8 -0.030", "O 6.6 -0.055", "O 6.6 -0.091", "O 8.4 -0.085", "O 8.4 -0.391"]}, "bonds_and_charges": {"about": "An ion's neighbours are the counter-ions within 1.27 times the mean of its three shortest bonds.", "in_a_domain": {"Hf": {"ions_by_number_of_neighbours": {"7": 2}, "shortest_mean_longest_bond_Å": [2.032, 2.144, 2.233], "least_and_most_Bader_charge": [2.73, 2.73]}, "O": {"least_and_most_Bader_charge": [-1.36, -1.34]}, "Zr": {"ions_by_number_of_neighbours": {"7": 2}, "shortest_mean_longest_bond_Å": [2.032, 2.16, 2.248], "least_and_most_Bader_charge": [2.69, 2.69]}}, "within_2.9_Å_of_the_wall": {"Zr": {"ions_by_number_of_neighbours": {"7": 4}, "shortest_mean_longest_bond_Å": [2.019, 2.159, 2.296], "least_and_most_Bader_charge": [2.68, 2.7]}, "O": {"least_and_most_Bader_charge": [-1.37, -1.33]}, "Hf": {"ions_by_number_of_neighbours": {"7": 2}, "shortest_mean_longest_bond_Å": [2.027, 2.147, 2.262], "least_and_most_Bader_charge": [2.72, 2.73]}}}}, "in_r²SCAN": {"lattice_Å": {"a": 5.266, "b": 5.051, "c": 5.078}, "change_of_polarisation_as_the_wall_passes_by_Berry_phases_µC_per_cm2": 103.7}, "in_PBEsol": {"lattice_Å": {"a": 5.242, "b": 5.034, "c": 5.056}, "change_of_polarisation_as_the_wall_passes_by_Berry_phases_µC_per_cm2": 108.8}, "band_edges": {"about": "On the k-mesh, with the potentials lined up in the middles of the domains.", "r²SCAN+rVV10": {"gap_of_a_single_domain_eV": 4.517, "gap_of_the_cell_with_walls_eV": 4.274, "shifts_of_its_valence_and_conduction_edges_eV": [0.19, -0.05]}, "HSE06": {"gap_of_a_single_domain_eV": 5.631, "gap_of_the_cell_with_walls_eV": 5.385, "shifts_of_its_valence_and_conduction_edges_eV": [0.19, -0.05]}}, "structure_in_r²SCAN+rVV10": {"about": "The atoms within 5.5 Å of the plane where the domains were joined, in Å.", "cell": [[5.063, 0.0, 0.0], [0.0, 7.278, 0.0], [0.025, -1.509, 54.502]], "atoms": ["Hf -0.065 3.454 -4.727", "Hf -0.093 6.953 -4.573", "O 1.146 5.162 -4.464", "O 3.689 5.187 -4.284", "O 1.866 2.497 -4.351", "O 4.366 1.516 -5.230", "Zr 2.356 5.614 -2.664", "Zr 2.543 1.828 -2.548", "O 2.157 3.753 -1.864", "O 4.520 2.875 -2.854", "O 1.183 7.420 -2.841", "O 3.724 7.380 -2.944", "Hf -0.101 -0.009 -1.100", "Hf 0.095 3.474 -0.978", "O 1.242 1.675 -0.796", "O 3.798 1.711 -0.721", "O 0.277 5.348 -1.728", "O 3.000 6.277 -0.791", "Zr 2.548 2.143 0.920", "Zr 2.498 5.654 1.063", "O 0.577 -0.613 0.714", "O 3.187 0.314 1.589", "O 1.270 3.930 0.854", "O 3.824 3.898 0.609", "Hf -0.017 3.783 2.540", "Hf -0.054 0.025 2.655", "O 1.228 5.641 2.928", "O 3.780 5.433 2.746", "O 0.723 1.807 2.098", "O 3.279 2.675 2.822", "Zr 2.554 5.883 4.550", "Zr 2.459 2.175 4.642", "O 0.735 3.380 4.371", "O 3.327 4.059 5.021", "O 1.202 0.452 4.590", "O 3.756 0.278 4.301"]}, "notes_on_the_results": {"doubts": ["In r²SCAN+rVV10: The cell's two walls aren't alike, so the energy rests on their mean, while the step is one's. Even in the middles of the domains, atoms lie up to 0.08 Å from the perfect crystal's places, so the two walls may feel each other.", "In r²SCAN: The cell's two walls aren't alike, so the energy rests on their mean, while the step is one's. Even in the middles of the domains, atoms lie up to 0.08 Å from the perfect crystal's places, so the two walls may feel each other.", "In PBEsol: The cell's two walls aren't alike, so the energy rests on their mean, while the step is one's. Even in the middles of the domains, atoms lie up to 0.07 Å from the perfect crystal's places, so the two walls may feel each other.", "This wall splits into a reversal and a separate fault in the layers' stacking. Its energy falls as those move apart, so it depends on this cell's length.", "In r²SCAN+rVV10, 2 of the forms relaxed into a barred structure that lies lower, so this wall is only metastable.", "A step brings the two walls' faults so near that they cancel in r²SCAN+rVV10, so this cell gives no barrier."]}, "run_times": ["r²SCAN+rVV10 relaxation of the unit cell in our DFT code, with starts or steps proposed by the learned potential PET-MAD, and its Berry phases (12 atoms): 55 s on 8 vCPUs (AMD EPYC).", "r²SCAN+rVV10 relaxations and elastic bands of a clean wall in our DFT code, with starts or steps proposed by the learned potential PET-MAD and a rough term for long-range fields (180 atoms): 9,118 s on 16 vCPUs (AMD EPYC).", "search for a wall's forms by the learned potential PET-MAD, with a rough term for long-range fields, 2 runs (180 atoms): 1,013 to 1,528 s each on 16 vCPUs (AMD EPYC).", "r²SCAN+rVV10 relaxation of a clean wall in our DFT code, with starts or steps proposed by the learned potential PET-MAD, 6 runs (180 atoms): 298 to 1,118 s each on 16 vCPUs (AMD EPYC, Intel Xeon).", "r²SCAN+rVV10 single points in our DFT code, with a search for lower electronic states (180 atoms): 926 s on 16 vCPUs (Intel Xeon).", "LDA relaxation of the unit cell in our DFT code, with starts or steps proposed by the learned potential PET-MAD, and its Berry phases (12 atoms): 55 s on 8 vCPUs (AMD EPYC).", "LDA single points in our DFT code, with a search for lower electronic states (180 atoms): 433 s on 16 vCPUs (AMD EPYC 9755).", "HSE06 relaxation of the unit cell in our DFT code, with starts or steps proposed by the learned potential PET-MAD (12 atoms): 60 s on 8 vCPUs (AMD EPYC).", "HSE06 single points in our DFT code, with a search for lower electronic states (180 atoms): 141 s on one H100.", "r²SCAN relaxation of the unit cell in our DFT code, with starts or steps proposed by the learned potential PET-MAD, and its Berry phases (12 atoms): 61 s on 8 vCPUs (AMD EPYC).", "r²SCAN relaxations and elastic bands of a clean wall in our DFT code, with starts or steps proposed by the learned potential PET-MAD and a rough term for long-range fields (180 atoms): 12,054 s on 16 vCPUs (Intel Xeon).", "r²SCAN relaxation of a clean wall in our DFT code, with starts or steps proposed by the learned potential PET-MAD, 2 runs (180 atoms): 692 to 1,012 s each on 16 vCPUs (AMD EPYC 9755).", "r²SCAN single points in our DFT code, with a search for lower electronic states (180 atoms): 1,265 s on 16 vCPUs (AMD EPYC 9755).", "PBEsol relaxation of the unit cell in our DFT code, with starts or steps proposed by the learned potential PET-MAD, and its Berry phases (12 atoms): 62 s on 8 vCPUs (AMD EPYC).", "PBEsol relaxations and elastic bands of a clean wall in our DFT code, with starts or steps proposed by the learned potential PET-MAD and a rough term for long-range fields (180 atoms): 7,259 s on 16 vCPUs (Intel Xeon).", "PBEsol relaxation of a clean wall in our DFT code, with starts or steps proposed by the learned potential PET-MAD, 2 runs (180 atoms): 287 to 587 s each on 16 vCPUs (AMD EPYC, AMD EPYC 9755).", "PBEsol single points in our DFT code, with a search for lower electronic states (180 atoms): 433 s on 16 vCPUs (AMD EPYC 9755)."]}